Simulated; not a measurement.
{"formula": "Sc2Ni5GaB2", "space_group": "P4/mbm", "property": "plasma frequency and Fermi velocity", "method": {"name": "r²SCAN", "program": "The DFT code and BoltzTraP2 26.3.1", "known_error": "In our tests on 28 metals, its plasma frequencies missed the measured ones by 13% in the median and were mostly too high, most of all in the magnets Fe and FeSn, at 1.7 and 2.6 times the measured."}, "notes": ["BoltzTraP2 interpolated the bands from 1512 irreducible k-points. The sums over the Fermi surface are at 300 K, without spin–orbit coupling. The plasma frequency is Drude's, unscreened. All electrons are taken to have one mean free path λ, which isn't calculated. Correlations that make electrons heavier are left out."], "structure": {"cell": {"a": 8.713, "c": 3.033}, "sites": [["Sc", "4g", 0.1785, 0.6785, 0], ["Ni", "2c", 0, 0.5, 0.5], ["Ni", "8j", 0.0673, 0.2251, 0.5], ["Ga", "2a", 0, 0, 0], ["B", "4g", 0.3825, 0.8825, 0]], "relaxed_in": "r²SCAN", "starting_structure": "a calculated one from the Alexandria database"}, "values": {"plasma_frequency_eV": 3.71, "rms_fermi_velocity_1e5_m_per_s": 3.09, "resistivity_times_mean_free_path_1e-16_ohm_m2": 12.1, "lowest_plasma_frequency_eV": 3.07, "highest_plasma_frequency_eV": 4.73, "resistivity_times_mean_free_path_along_best_axis_1e-16_ohm_m2": 8.48, "resistivity_times_mean_free_path_along_worst_axis_1e-16_ohm_m2": 15.4}, "ground_state": {"method": "r²SCAN", "program": "dft", "energy_above_hull_meV_per_atom": 53, "magnetic_order": "none"}, "notes_on_the_results": {"notes": ["The plasma frequency is 3.07 eV in the ab plane and 4.73 along c, with a root mean square of 3.71. On their own k-mesh, these sums have 0.63 states per eV and atom at the Fermi level.", "The resistivity times λ is 15.4 × 10⁻¹⁶ Ω m² in the ab plane and 8.48 along c, with a harmonic mean of 12.1."]}, "run_times": {"this_property": ["r²SCAN single point with band energies, 11 runs (20 atoms, 224 k-points): from 16 s (bands at 50 k-points) to 74 s (bands at 320 k-points) on 16 vCPUs, summing to 7.6 min.", "BoltzTraP2, band interpolation and Boltzmann transport, 5 runs (20 atoms, 13 bands): from 5 s (50 irreducible k-points) to 24 s (1,512 irreducible k-points) on 4 vCPUs (AMD EPYC), summing to 49 s.", "Together these used 2.1 vCPU-hours."]}}